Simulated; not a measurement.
{"formula": "AgAu5", "space_group": "Cm", "property": "relaxed structure and formation energy", "method": {"name": "r²SCAN", "program": "dft", "known_error": "On alloys and other crystals with few anions or none in our tests, it missed measured formation enthalpies by 0.05 eV per atom and volumes by 1.5% on average. Its competing phases and elements may have used any of our builds. Put on one zero, their energies agreed within 0.13 meV per atom in nine of ten, but about one magnetic run in fifty ended in another state."}, "notes": ["A learned potential took the relaxation's first steps, and DFT finished it. No distortion of lower symmetry was looked for, except any that an order of spins or orbitals brings, so the crystal may be unstable against one.", "The values with spin–orbit coupling rest on a further run, with no atom moved. All the others leave it out.", "The hull is built from a list of measured and predicted phases of these elements, in the same method. Most of those were relaxed by a learned potential and then loosely by DFT, which in a few left the potential's cell as it was.", "In our tests the cohesive energies of 22 transition metals missed by 0.4 eV per atom on average, and a compound carries its elements' errors in proportion.", "The states at the Fermi level are averaged over about 0.1 eV.", "A label such as Au1 counts that element's sites, in the structure's order.", "The formation energy is relative to fcc Ag and fcc Au.", "Our list of phases has no other structure of this formula, so none was compared."], "values": {"formation_energy_eV_per_atom": -0.025, "energy_above_hull_meV_per_atom": 15, "cohesive_energy_eV_per_atom": 3.36, "band_gap_eV": 0.0, "states_at_fermi_level_per_eV_per_atom": 0.28, "unenhanced_sommerfeld_coefficient_mJ_per_K2_per_mol_of_atoms": 0.66, "density_g_per_cm3": 17.25, "volume_Å3_per_atom": 17.53, "magnetic_order": "none", "formation_energy_with_spin_orbit_eV_per_atom": -0.023, "band_gap_with_spin_orbit_eV": 0.0, "states_at_fermi_level_with_spin_orbit_per_eV_per_atom": 0.3, "dimensions_of_bonding": 3, "is_polar": true, "nearest_neighbours_Å": {"Ag–Ag": 2.85, "Au–Au": 2.85}, "neighbours": {"Ag": "2 Ag at 2.85 Å and 10 Au at 2.89 to 2.95 Å [anticuboctahedron]", "Au1": "11 Au at 2.85 to 2.97 Å and 1 Ag at 2.91 Å [anticuboctahedron]", "Au2": "10 Au (2 at 2.85, 7 at 2.94 and 1 at 2.96 Å) and 2 Ag at 2.90 Å [anticuboctahedron]", "Au3": "10 Au at 2.85 to 2.96 Å and 2 Ag at 2.95 Å [anticuboctahedron]", "Au4": "10 Au at 2.85 to 2.97 Å and 2 Ag at 2.89 Å [anticuboctahedron]", "Au5": "9 Au at 2.85 to 2.94 Å and 3 Ag (1 at 2.93 and 2 at 2.95 Å) [anticuboctahedron]"}, "lowest_mixture_of_other_formulas": [{"formula": "AgAu8", "space_group": "I4/mmm", "share_of_atoms": 0.6, "formation_energy_eV_per_atom": -0.028, "structure_is_from": "Alexandria"}, {"formula": "AgAu3", "space_group": "Pm-3m", "share_of_atoms": 0.4, "formation_energy_eV_per_atom": -0.06, "structure_is_from": "the Materials Project"}], "energy_above_that_mixture_meV_per_atom": 15}, "structure": {"cell": {"a": 10.939, "b": 2.847, "c": 7.028, "beta": 106.04}, "sites": [["Ag", "2a", 0, 0, 0], ["Au", "2a", 0.057, 0, 0.6187], ["Au", "2a", 0.3329, 0, 0.6687], ["Au", "2a", 0.3916, 0, 0.2825], ["Au", "2a", 0.6645, 0, 0.3313], ["Au", "2a", 0.7251, 0, 0.9513]], "relaxed_in": "r²SCAN", "before_relaxation": {"source": "a calculated one from the Alexandria database", "space_group": "Cm", "cell": {"a": 10.997, "b": 2.926, "c": 7.014, "beta": 106.74}, "sites": [["Ag", "2a", 0, 0, 0], ["Au", "2a", 0.0531, 0, 0.6097], ["Au", "2a", 0.3329, 0, 0.6686], ["Au", "2a", 0.3873, 0, 0.2755], ["Au", "2a", 0.6643, 0, 0.3325], ["Au", "2a", 0.7217, 0, 0.9437]]}}, "notes_on_the_results": {"notes": ["The relaxed crystal is itself among the listed phases, one from Alexandria.", "No lower state came from starting with parallel spins."]}, "run_times": {"relaxation_and_ground_state": ["The learned potential PET-MAD, first guess at the structure, which DFT may not use (6 atoms): 9 s on 4 vCPUs (AMD EPYC).", "r²SCAN single point, 5 runs (6 atoms): from 7 s (375 k-points, light settings) to 34 s (375 k-points, spin-polarised, light settings) on 4 vCPUs, summing to 98 s.", "r²SCAN relaxation, 2 runs (6 atoms): 9 s (400 k-points, 6 steps) and 23 s (972 k-points, 7 steps) on 16 vCPUs (AMD EPYC).", "r²SCAN single point with band energies (6 atoms, 480 k-points, bands at 614 k-points): 35 s on 4 vCPUs (Intel Xeon 6975P-C).", "r²SCAN single point with density of states (6 atoms, 192 k-points, 1,536-point k-mesh for the density of states): 19 s on 4 vCPUs (Intel Xeon 6975P-C).", "r²SCAN+SOC single point with density of states (6 atoms, 192 k-points, 1,536-point k-mesh for the density of states): 5 s on one H100 GPU.", "Together these used 19 vCPU-minutes and 5 s of an H100."]}}